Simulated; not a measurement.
{"formula": "Li2Sn(OH)6·2H2O", "space_group": "P2_1/c", "property": "refractive index and optical absorption", "method": {"name": "r²SCAN+rVV10 by independent particles, moved to HSE06's gap, without excitons, local fields, phonons or spin–orbit coupling", "program": "dft", "known_error": "In our tests on 54 crystals with direct gaps over 1.2 eV, it missed the refractive index measured below the gap by 3% on average, while Abbe numbers were about a quarter too high, and absorption near the edge was often only half the measured."}, "notes": ["Local fields would lower the index and the absorption most for light polarised perpendicular to its layers. In our tests on four layered semiconductors, that index less the one within the layers was 0.2 to 0.6 too high, so a large birefringence may be half the real one, and a small one many times too small or of the wrong sign.", "The onsets share the error of HSE06's gap. In our tests on 19 crystals other than halides to which it gave over 6 eV, HSE06 missed the measured gap, mostly an edge of absorption, by 0.65 eV on average, and was usually too narrow.", "The remaining notes are on the crystal's structure and ground state.", "The gap in r²SCAN+rVV10 is typically 20 to 30% too narrow, by our tests."], "structure": {"cell": {"a": 6.043, "b": 10.284, "c": 5.957, "beta": 117.98}, "sites": [["Li", "4e", 0.3274, 0.0665, 0.655], ["Sn", "2a", 0, 0, 0], ["O", "4e", 0.0896, 0.1165, 0.7721], ["O", "4e", 0.2111, 0.1202, 0.3074], ["O", "4e", 0.3261, 0.6057, 0.6051], ["O", "4e", 0.3497, 0.6281, 0.1792], ["H", "4e", 0.0646, 0.6227, 0.8894], ["H", "4e", 0.1507, 0.2103, 0.2885], ["H", "4e", 0.3014, 0.6972, 0.6328], ["H", "4e", 0.3594, 0.6242, 0.3515], ["H", "4e", 0.477, 0.1314, 0.3036]], "relaxed_in": "r²SCAN+rVV10", "starting_structure": "a measured one from the Crystallography Open Database"}, "values": {"refractive_index_at_long_wavelengths": 1.57, "electronic_permittivity": 2.48, "refractive_index_at_589_nm": 1.59, "refractive_index_at_589_nm_by_polarisation": {"nearly perpendicular to the ab plane": 1.58, "along b": 1.59, "at 9° from a": 1.59}, "birefringence_at_long_wavelengths": 0.017, "birefringence_at_589_nm": 0.018, "abbe_number": 68, "onset_of_direct_absorption_at_1_per_μm_eV": 6.59, "onset_above_band_gap_eV": 0.26, "onset_of_direct_absorption_at_10_per_μm_eV": 7.09, "direct_absorption_at_589_nm_per_μm": 0, "efficiency_of_an_ideal_solar_cell_0.5_μm_thick_by_direct_absorption_percent": 0.0}, "ground_state": {"method": "r²SCAN+rVV10", "program": "dft", "energy_above_hull_meV_per_atom": 0, "magnetic_order": "none"}, "notes_on_the_results": {"notes": ["Every transition is moved up by 1.30 eV, which makes the least direct gap 6.36 eV, as in HSE06. The band gap in HSE06 is 6.33 eV, and without phonons nothing is absorbed between the two.", "The transition across r²SCAN+rVV10's least direct gap, at Γ, is forbidden or nearly so: its Kane energy 2|p|²/m is under 0.01 eV. The first transition at that point whose mean Kane energy is 1 eV or more lies 0.23 eV higher.", "Some polarisation reaches 1 per μm at 6.57 eV, and at 6.78 eV all of them do, a spread of 0.21 eV. The first polarisation lies at 23° from a and the last at 53° from c, 87° apart.", "Up to 13 eV, the mean ε₂, smoothed, has peaks of 1.2 at 8.2 eV, 1.7 at 9.9 eV and 2.3 at 11.7 eV."]}, "run_times": {"this_property": ["HSE06 single point with band energies (42 atoms, 18 k-points, bands at 6 k-points): 33 s on 16 vCPUs (AMD EPYC).", "r²SCAN+rVV10 single point with independent-particle optics, 2 runs (42 atoms, 48 k-points): 18 s (1 k-point for the optics, 63 empty bands) and 2.8 min (89 empty bands) on 16 vCPUs (AMD EPYC).", "Together these used 58 vCPU-minutes."]}}